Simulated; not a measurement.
{"formula": "La2Ni3Ga", "space_group": "P6_3/mmc", "property": "relaxed structure and formation energy", "method": {"name": "r²SCAN", "program": "dft", "known_error": "On magnetic metals in our tests, it missed measured formation enthalpies by 0.08 eV per atom and volumes by 2% on average. Its competing phases and elements may have used any of our builds. Put on one zero, their energies agreed within 0.13 meV per atom in nine of ten, but about one magnetic run in fifty ended in another state."}, "notes": ["A learned potential took the relaxation's first steps, and DFT finished it. No distortion of lower symmetry was looked for, except any that an order of spins or orbitals brings, so the crystal may be unstable against one.", "The hull is built from a list of measured and predicted phases of these elements, in the same method. Most of those were relaxed by a learned potential and then loosely by DFT, which in a few left the potential's cell as it was.", "In our tests the cohesive energies of 22 transition metals missed by 0.4 eV per atom on average, and a compound carries its elements' errors in proportion.", "The states at the Fermi level are averaged over about 0.1 eV.", "A label such as Ni1 counts that element's sites, in the structure's order.", "The formation energy is relative to double hcp La, ferromagnetic fcc Ni and α-Ga.", "Our list of phases has no other structure of this formula, so none was compared."], "caution": "Some of these results are doubtful; see the notes after them.", "structure": {"cell": {"a": 4.133, "c": 16.426}, "sites": [["La", "4e", 0, 0, 0.1194], ["Ni", "2c", "1/3", "2/3", 0.25], ["Ni", "4f", "1/3", "2/3", 0.5012], ["Ga", "2d", "1/3", "2/3", 0.75]], "relaxed_in": "r²SCAN", "before_relaxation": {"source": "a calculated one from the Alexandria database", "space_group": "P6_3/mmc", "cell": {"a": 4.17, "c": 16.31}, "sites": [["La", "4e", 0, 0, 0.1189], ["Ni", "2c", "1/3", "2/3", 0.25], ["Ni", "4f", "1/3", "2/3", 0.501], ["Ga", "2d", "1/3", "2/3", 0.75]]}}, "values": {"formation_energy_eV_per_atom": -0.388, "energy_above_hull_meV_per_atom": 57, "cohesive_energy_eV_per_atom": 4.5, "band_gap_eV": 0.0, "states_at_fermi_level_per_eV_per_atom": 0.8, "unenhanced_sommerfeld_coefficient_mJ_per_K2_per_mol_of_atoms": 1.88, "density_g_per_cm3": 7.16, "volume_Å3_per_atom": 20.25, "magnetic_order": "ferromagnetic", "kind_of_order_is_decided_in_this_method": false, "net_moment_μB_per_formula_unit": 0.3, "dimensions_of_bonding": 3, "is_polar": false, "nearest_neighbours_Å": {"Ni–Ga": 2.39, "Ni–Ni": 2.39, "La–Ni": 3.08}, "neighbours": {"La": "9 Ni (3 at 3.08, 3 at 3.10 and 3 at 3.21 Å), 3 Ga at 3.21 Å and 1 La at 3.92 Å", "Ni1": "3 Ga at 2.39 Å and 6 La at 3.21 Å", "Ni2": "3 Ni at 2.39 Å and 6 La (3 at 3.08 and 3 at 3.10 Å)", "Ga": "3 Ni at 2.39 Å and 6 La at 3.21 Å"}, "lowest_mixture_of_other_formulas": [{"formula": "LaNiGa", "space_group": "P2_1/c", "share_of_atoms": 0.5, "formation_energy_eV_per_atom": -0.615, "structure_is_from": "the Materials Project"}, {"formula": "La7Ni16", "space_group": "I-42m", "share_of_atoms": 0.426, "formation_energy_eV_per_atom": -0.278, "structure_is_from": "the Materials Project"}, {"formula": "LaNi", "space_group": "Cmcm", "share_of_atoms": 0.074, "formation_energy_eV_per_atom": -0.264, "structure_is_from": "the Materials Project"}], "energy_above_that_mixture_meV_per_atom": 57}, "notes_on_the_results": {"notes": ["The relaxed crystal is itself among the listed phases, one from Alexandria.", "The magnetic order is undecided, since the lowest states are too close to rank with confidence. DFT often gives a metal weak moments that the real one lacks, so this one's may not be real."]}, "run_times": {"relaxation_and_ground_state": ["The learned potential PET-OMat, first guess at the structure, which DFT may not use (12 atoms): 8 s on 4 vCPUs (Intel Xeon).", "r²SCAN single point, 10 runs (12 atoms): from 8 s (243 k-points, light settings) to 2.3 min (432 k-points, spin-polarised) on 4 vCPUs, summing to 9.9 min.", "r²SCAN relaxation (12 atoms, 243 k-points, spin-polarised, 5 steps): 49 s on 4 vCPUs (Intel Xeon 6975P-C).", "r²SCAN single point, 2 runs (24 atoms, 150 k-points, spin-polarised, light settings): 71 s to 1.7 min each on 16 vCPUs.", "r²SCAN single point (24 atoms, 150 k-points, spin-polarised, light settings): 25 s on one H100 GPU.", "r²SCAN single point (24 atoms, 150 k-points, spin-polarised, light settings): 8.1 min on 4 vCPUs (Intel Xeon Platinum 8488C).", "r²SCAN single point, 2 runs (12 atoms, spin-polarised): 11 s (243 k-points, light settings) and 19 s (432 k-points) on 16 vCPUs (AMD EPYC).", "r²SCAN single point with band energies (12 atoms, 432 k-points, bands at 96 k-points, spin-polarised): 55 s on 4 vCPUs (Intel Xeon 6975P-C).", "Together these used 2.2 vCPU-hours and 25 s of an H100."]}}